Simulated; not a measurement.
{"formula": "Sc3TaNb2C6", "space_group": "C2/m", "property": "band gap", "method": {"name": "HSE06, without phonons or spin–orbit coupling, but for the values that name the coupling", "program": "dft", "known_error": "In our tests HSE06 closed several narrow gaps, of up to 0.3 eV, and an optical one of 0.75 eV. A zero can also be false where the real crystal has a lower symmetry."}, "values": {"band_gap_eV": 0.0, "band_gap_with_spin_orbit_eV": 0.0}, "structure": {"cell": {"a": 5.541, "b": 9.599, "c": 5.614, "beta": 109.25}, "sites": [["Sc", "2a", 0, 0, 0], ["Sc", "4g", 0, 0.3329, 0], ["Ta", "2d", 0, 0.5, 0.5], ["Nb", "4h", 0, 0.1666, 0.5], ["C", "4i", 0.2463, 0, 0.7349], ["C", "8j", 0.2443, 0.334, 0.735]], "relaxed_in": "r²SCAN", "starting_structure": "a calculated one from the Alexandria database"}, "ground_state": {"method": "r²SCAN", "program": "dft", "energy_above_hull_meV_per_atom": 1, "band_gap_eV": 0.0, "band_gap_with_spin_orbit_eV": 0.0, "magnetic_order": "none"}, "notes_on_the_results": {"notes": ["When HSE06 is made self-consistent with spin–orbit coupling, there is still no gap."]}, "run_times": {"this_property": ["HSE06 single point with band energies (12 atoms, 5×5×5 k-mesh, bands at 7 k-points): 2.3 min on 16 vCPUs (AMD EPYC).", "r²SCAN+SOC single point with band energies (12 atoms, 192 k-points, with a search for the band edges over many further k-points): 39 s on 16 vCPUs (AMD EPYC).", "HSE06+SOC single point with band energies (12 atoms, 5×5×5 k-mesh, bands at 3 k-points): 3.8 min on 16 vCPUs (AMD EPYC).", "Together these used 1.8 vCPU-hours."]}}